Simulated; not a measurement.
{"defect": "a dangling bond on As, backed by one As, one Ga and one In", "passivant": "SH", "place": "0.9 Å into the In₀.₅Ga₀.₅As from interface 1, the upper As-terminated (001) face of In₀.₅Ga₀.₅As under Al₂O₃", "stack": "Al₂O₃ on As-terminated In₀.₅Ga₀.₅As(001)", "series": ["one dangling bond's passivants (at H105, a dangling bond on As, backed by one As, one Ga and one In) in a stack of Al₂O₃ on As-terminated In₀.₅Ga₀.₅As(001), by the passivant", "SH on the dangling bonds in a stack of Al₂O₃ on As-terminated In₀.₅Ga₀.₅As(001)"], "model": "The clean cell has 247 atoms and is 11.8 × 11.7 Å in the plane. It repeats 20 Å of In₀.₅Ga₀.₅As and 12 Å of amorphous Al₂O₃, with no vacuum. The cell is a periodic stack of 20 Å of In₀.₅Ga₀.₅As(001), at its own r²SCAN lattice in the plane, and 12 Å of amorphous Al₂O₃, of about 3.2 g/cm³. The alloy is ordered, with In and Ga in alternate planes that are normal to the interface. The channel's two faces have 13 As–Al and 4 As–H bonds, and 4 As–As between their own atoms. The film has just enough oxygen to close every shell. The learned potentials NEP89 and PET-MAD melted the film and cooled it over about 110 ps, with restraints that kept the faces' chosen bonds, the layers and a small dipole, and kept it from crystallising. It was chosen from several such quenches for a clean gap and a weak field in the channel, in r²SCAN. r²SCAN made and undid 12 defects in it, to let it settle, and relaxed its atoms and its period. A real interface has many local structures, and this is only one model. Its faces' As was allowed to bond to the film's metal but not to O, which sets a large dipole. Seven As atoms there are threefold. In HSE06 the film's bands, and probably its defects' levels with them, lie 1.7 eV lower against the channel than on a cation-terminated (001) face, and the barrier for electrons is 1.1 eV in place of 2.8. Measured barriers are nearer the latter.", "method": "Plane-wave PAW DFT in our DFT code, with waves that fade out about a cutoff of 510 eV and end at 561, the one k-point (¼, ¼, ¼) and 0.01 eV of Gaussian smearing. The meta-GGA r²SCAN and the screened hybrid HSE06 each relaxed all the atoms, at a fixed lattice. The learned potential PET-MAD, which knows no charge, relaxed 8 starts of the bare defect and 54 with the passivant, and proposed their forms. Rough neutral single points, and then the relaxed states' orbitals, suggested which charges could be stable with the Fermi level between about -1.6 and 1.4 eV on HSE06's scale below. No charge past ±4 was tried, nor past ±2 in a cell that differs from the clean one only by an O atom or an added H. r²SCAN relaxed the likeliest forms, and any that were built by rule, with the charge +1, 0 or −1 when bare and +2, +1, 0, −1 or −2 with the passivant. In each charge that the passivated one held, it also relaxed any new form among the lowest two that another learned potential found from those forms and 32 or more distortions. For the passivated defect that search had two rounds, whose starts and forms are counted together, repeats included. The second had more and other distortions, and handed up to twice as many forms to r²SCAN. HSE06 relaxed the lowest of them, and further starts. Each charge's lowest state was then solved again with a free spin and a search for lower electronic states. A charge counts only if it stays at the defect, and its periodic images are removed by this study's own solution of Komsa and Pasquarello's model for layered dielectrics. The single points are only of the charges that HSE06 holds. So small a cell can't show a shallow level. A layer's band edges are calculated apart, in the same functional on a k-mesh, and lined up by the potential at its inner atoms. They are the bulk material's, and lack a thin layer's confinement, though a monolayer's are those of the lone sheet. A crystal's have r²SCAN's shift from spin–orbit coupling, which nothing else has, and a glass's lie in the tails of its bands. No energy has vibrations or temperature.", "known_errors": "Against 10 measured activation energies of H₂'s reaction with dangling bonds and of the H's loss, with zero-point terms, HSE06 was 0.35 eV off on average (16% of their size). That missed our marks, but beat predicting no change between like cases. The others' mean misses were: HISS 0.36 eV (17%), r²SCAN 0.39 eV (18%). At the Si and Ge of a channel, its barriers counted from H₂ in the gas were on average 0.33 eV too low (21%), and its energies to free an H atom 0.48 eV too high (18%). Some of the measured barriers count from H₂ dissolved in the oxide, which could move that first error by 0.1 eV (6%) either way. Those are all in Si, SiGe, SiC or SiO₂, and no other material's, passivant's or step's energy was checked. r²SCAN's anharmonic X–H stretches were on average 2.6% from 12 measured ones, some of them on free surfaces. That failed our check, as it did no better between like cases than predicting no change. Against 10 measured levels of dangling bonds at Si and SiC under SiO₂, HSE06 was 0.58 eV off on average (28% of the gap). That failed our check, as it did no better between like cases than predicting no change. On Si its +1/0 levels were on average 0.31 eV too low (28%), and its 0/−1 levels 0.13 eV too high (12%). On SiC those of a C adatom over a second-layer C, which may not be the measured centre, were 2.01 eV too high (62%). Against 46 measured levels of main-group defects in bulk crystals, placed in the middle of such stacks' channels, HSE06 gave a value for 43, and was 0.13 eV off on average (7% of the gap). That missed our marks, but beat predicting no change between like cases. Against 24 measured levels of transition metals placed likewise, HSE06 was 0.18 eV off on average (13% of the gap). That passed our check. Against 9 measured levels in insulators, which are less surely assigned, HSE06 gave a value for 7, and was 0.54 eV off on average (8% of the insulator's calculated gap), mostly too low. That missed our marks, but beat predicting no change between like cases. Against 36 measured valence offsets at insulators, HSE06 was 0.73 eV off on average (36% of their size), mostly too low. That missed our marks, but beat predicting no change between like cases. HSE06's isotropic hyperfine couplings were a median of 22% from 9 measured ones. That missed our marks, but beat predicting no change between like cases. This stack's HSE06 barrier for holes from In₀.₅Ga₀.₅As into amorphous Al₂O₃, as a mean over its interfaces, is 1.17 eV (44%) over one laboratory's measurement. This stack's HSE06 barrier for electrons from the valence edge of In₀.₅Ga₀.₅As into amorphous Al₂O₃, as a mean over its interfaces, is 1.76 eV (52%) under the median of 2 laboratories' measurements. A 4×4 k-mesh moved r²SCAN's formation energies of seven defects by up to 0.03 eV (about 1%) in a stack on Si that is 12 Å wide, and a Si vacancy's by 0.18 eV (about 5%) in one of 11 Å. The search for forms had one round unless the method says two, and it can miss a lower one, above all in a glass. After one round, a harder search put some charge over 0.1 eV lower in r²SCAN in 18 of 70 random defects, by 0.55 eV on average (19% of those formation energies) and up to 1.3. After two, a third round did so in 8 of 50 others, by 0.47 eV on average (23% of those formation energies) and up to 1.0. A state with fewer than two unpaired electrons had our DFT code's light search for lower electronic states, and its standard one lowered none of 180 such states. In 139 defects, VASP's r²SCAN levels on the same structures differed by 0.02 eV on average (0.8% of the first layer's HSE06 gap). In 73 cases drawn at random, a wider search from another seed found a passivated form over 0.1 eV lower in r²SCAN for 21, by up to 3.44 eV (74% of its binding energy). In 69 cases, VASP's r²SCAN binding energy on the same structures differed by 0.03 eV on average (0.5%).", "notes": ["The stack was built round an H atom at this site, so a larger passivant may have less room than one that was there as the insulator grew.", "In each charge the search preferred forms in which the passivant stays as a cap on that atom. One with other bonds can be lower.", "In HSE06 the passivant isn't only a cap, as it also bonds to other atoms: in charge 0, Al200. Such a charge's energies aren't those of one bond.", "In HSE06's charge −1 the passivant has left the defect's own atoms, and bonds to Al135 and Al200.", "In HSE06's charge −2 the passivant has left the defect's own atoms, and bonds to Al135 and Al200.", "Where a charge has rebonded, that goes into its binding and reaction energies too.", "At a level outside the gap of In₀.₅Ga₀.₅As, one of the two charges would in time give its carrier to those bands. It stays at the defect here, since this thin cell's gap is wider or its own atoms hold it.", "Bare: In r²SCAN the search found a lower electronic state for charge +1, whose energy is given without a relaxation of its own.", "With the passivant: In HSE06's charge −1 and −2 every held start rebonded, so that the defect left the site at which it was made, or spread into the glass. A level to a charge that stayed includes that rearrangement, which needn't be undone when the carrier returns."], "conventions": "Edges, levels and orbitals count from each functional's own valence edge of In₀.₅Ga₀.₅As, where that layer comes nearest to the bare defect. A built-in field makes that edge vary with depth, which moves any energy that changes the charge. A binding energy is what it takes to remove the passivant, and a reaction energy is negative where passivation gives energy off. A solid element has its r²SCAN structure, a dense k-mesh, and no spin unless it's Cr, Mn, Fe, Co or Ni. An energy at an edge or at mid-gap has the Fermi level there in In₀.₅Ga₀.₅As, and each defect in its lowest held charge. Atoms keep their numbers in the clean stack, added ones follow those, and z runs across the layers. Each near atom is at its periodic image nearest the defect, so a bond may cross the cell's edge. An IAO charge is an atom's charge in our DFT code's intrinsic atomic orbitals.", "band_edges_eV": {"HSE06": {"In₀.₅Ga₀.₅As": {"valence": 0.0, "conduction": 0.52}, "amorphous Al₂O₃": {"valence": -4.07, "conduction": 1.37}}, "HISS": {"In₀.₅Ga₀.₅As": {"valence": 0.0, "conduction": 0.84}, "amorphous Al₂O₃": {"valence": -4.67, "conduction": 1.84}}, "TASK": {"In₀.₅Ga₀.₅As": {"valence": 0.0, "conduction": 0.83}, "amorphous Al₂O₃": {"valence": -3.77, "conduction": 2.35}}, "r²SCAN": {"In₀.₅Ga₀.₅As": {"valence": 0.0, "conduction": 0.19}, "amorphous Al₂O₃": {"valence": -3.41, "conduction": 0.96}}, "G₀W₀ from HSE06, in the bulk crystal, on HSE06's scale, with no like correction to the defect's levels": {"known_error": "G₀W₀'s edges aren't shown to be better than the hybrids'. It has no vertex terms or vibrations, its gap of Si is 1.41 eV, or 26% over the 1.12 measured at room temperature, and a start from r²SCAN made seven crystals' gaps 6 to 15% narrower.", "In₀.₅Ga₀.₅As": {"valence": -0.53, "conduction": 0.14}}}, "binding_energy_eV": {"against a free SH radical": {"with both in charge −1": {"HSE06": 1.49, "HISS": 1.56, "r²SCAN": 1.63}, "at the valence edge": {"HISS": 2.24, "r²SCAN": 2.18}, "at mid-gap": {"HSE06": 2.04, "HISS": 2.15, "r²SCAN": 2.08}, "at the conduction edge": {"HSE06": 1.78, "HISS": 1.73, "r²SCAN": 1.98}}}, "reaction_energy_at_mid-gap_eV": {"exchanging atoms with orthorhombic S₈ and H₂ molecules": {"HSE06": -0.69, "HISS": -0.91, "r²SCAN": -0.64}, "from H₂S, giving off 1/2 H₂": {"HSE06": -0.26, "HISS": -0.41, "r²SCAN": -0.36}}, "effect on the gap of In₀.₅Ga₀.₅As": {"bare, it has a deep level in the gap; with the passivant, it is neutral across the gap": ["HSE06", "HISS"], "bare, it has a deep level in the gap; with the passivant, it has a deep level in the gap, with a charge that has rebonded": ["TASK"], "bare, it has the charge −1 across the gap, as a fixed charge or an ionised acceptor; with the passivant, it is neutral across the gap": ["r²SCAN"]}, "lowest_held_charges_as_the_Fermi_level_rises_through_that_gap": {"bare": {"HSE06": ["0", "−1"], "HISS": ["0", "−1"], "TASK": ["0", "−1"], "r²SCAN": ["−1"]}, "passivated": {"HSE06": ["0"], "HISS": ["0"], "TASK": ["0", "−2"], "r²SCAN": ["0"]}}, "charge_transition_levels_eV": {"passivated": {"0/−1, which are never the lowest together in HSE06": {"HSE06": 0.8, "HISS": 1.0, "TASK": 0.62, "r²SCAN": 0.54}, "0/−2": {"HSE06": 0.68, "HISS": 0.87, "TASK": 0.57, "r²SCAN": 0.44}, "−1/−2, which are never the lowest together in HSE06": {"HSE06": 0.55, "HISS": 0.74, "TASK": 0.52, "r²SCAN": 0.34}}}, "agreement_of_the_functionals": {"spread_of_the_binding_energy_at_mid-gap": "0.11 eV, or 5% of HSE06's binding energy", "all_give_the_reaction_with_the_elements_one_sign": true}, "bare_at_mid-gap_in_HSE06": [{"charge": "−1", "net_spin_moment_mu_B": 0, "atoms": [{"atom": "As99", "bonds_angstrom": {"Ga92": 2.514, "As104": 2.521, "In91": 2.601}, "bond_angles_degrees": [96.7, 101.8, 112.6], "iao_charge": -0.21, "iao_charge_in_the_clean_stack": 0.06}], "largest_move_of_a_host_atom_angstrom": {"within 5 Å": 0.51, "beyond": 0.11}, "included_correction_for_periodic_images_eV": 0.05}], "passivated_in_HSE06": [{"charge": "0", "net_spin_moment_mu_B": 0, "atoms": [{"atom": "S248", "bonds_angstrom": {"H249": 1.355, "As99": 2.238, "Al200": 2.587}, "bond_angles_degrees": [97.1, 104.9, 138.5], "iao_charge": -0.08}, {"atom": "H249", "bonds_angstrom": {"S248": 1.355}, "iao_charge": 0.11}, {"atom": "As99", "bonds_angstrom": {"S248": 2.238, "As104": 2.486, "Ga92": 2.611, "In91": 2.642}, "bond_angles_degrees": [96.2, 97.1, 104.7, 110.1, 121.8, 122.7], "iao_charge": 0.14, "iao_charge_in_the_clean_stack": 0.06}], "new_bonds_angstrom": {"As99–S248": 2.24, "Al200–S248": 2.59, "S248–H249": 1.36}, "largest_move_of_a_host_atom_angstrom": {"within 5 Å": 0.32, "beyond": 0.11}, "included_correction_for_periodic_images_eV": 0.0, "near_atoms_angstrom": {"S248": [-0.12, -0.27, 0.77], "H249": [1.06, 0.35, 0.53], "As99": [-0.95, -0.08, -1.3], "Ga92": [1.22, 0.84, -2.43], "As104": [-2.86, 1.38, -0.69], "Al200": [0.43, -2.14, 2.47], "O170": [1.03, -0.58, 3.15], "As100": [2.96, 1.52, -0.73], "O153": [-0.28, -3.46, 1.27], "In91": [-2.05, -2.36, -2.05], "O229": [-1.29, -1.65, 3.17], "Al185": [-0.58, -0.22, 4.0], "O217": [-1.98, 0.83, 3.45], "O128": [2.15, -2.86, 2.03], "In89": [-1.74, 3.47, -1.92], "As83": [-0.26, 2.24, -3.78], "Al119": [2.53, 0.25, 3.63], "O151": [3.8, -0.52, 2.64], "As88": [-3.57, -0.93, -3.65], "Ga96": [-4.77, 0.71, -2.22], "In75": [-1.88, 0.59, -5.01]}}, {"charge": "−1", "net_spin_moment_mu_B": 1, "atoms": [{"atom": "S248", "bonds_angstrom": {"H249": 1.345, "Al135": 2.261, "Al200": 2.615}, "bond_angles_degrees": [61.8, 98.7, 99.3], "iao_charge": -0.21}, {"atom": "H249", "bonds_angstrom": {"S248": 1.345}, "iao_charge": 0.1}, {"atom": "As99", "bonds_angstrom": {"As104": 2.398, "Ga92": 2.608, "In91": 2.649}, "bond_angles_degrees": [99.0, 101.8, 112.1], "iao_charge": -0.14, "iao_charge_in_the_clean_stack": 0.06}, {"atom": "As104", "bonds_angstrom": {"As99": 2.398, "Ga96": 2.513, "In89": 2.64}, "bond_angles_degrees": [97.6, 120.5, 124.0], "iao_charge": -0.03, "iao_charge_in_the_clean_stack": -0.13}, {"atom": "Al135", "bonds_angstrom": {"O153": 1.807, "O128": 1.846, "S248": 2.261, "As98": 2.325}, "bond_angles_degrees": [87.2, 89.3, 93.5, 110.6, 117.5, 144.6], "iao_charge": 0.82, "iao_charge_in_the_clean_stack": 0.97}, {"atom": "O214", "bonds_angstrom": {"Al179": 1.797, "Al113": 1.818, "Al184": 1.857}, "bond_angles_degrees": [98.2, 118.1, 133.9], "iao_charge": -0.9, "iao_charge_in_the_clean_stack": -0.86}], "new_bonds_angstrom": {"Al135–S248": 2.26, "Al200–S248": 2.62, "S248–H249": 1.35}, "broken_bonds_angstrom": {"Al135–O214": 3.04}, "largest_move_of_a_host_atom_angstrom": {"within 5 Å": 0.72, "beyond": 0.41}, "hirshfeld_spins": {"As104": 0.54}, "hyperfine_couplings_MHz": [{"atom": "As104", "isotope": "As-75", "isotropic": 217.7, "principal_values": [21.5, 28.4, 603.2]}, {"atom": "As99", "isotope": "As-75", "isotropic": 221.5, "principal_values": [194.1, 202.8, 267.8]}, {"atom": "Ga92", "isotope": "Ga-69", "isotropic": 132.9, "principal_values": [119.1, 120.4, 159.3]}, {"atom": "Ga96", "isotope": "Ga-69", "isotropic": -28.1, "principal_values": [-39.8, -37.6, -6.9]}], "localised_orbitals": [{"eV": -0.22, "spin": "up", "filling": 1.0, "share_on_the_near_atoms": 0.66, "largest_shares": {"As104": 0.25, "As99": 0.21, "Ga92": 0.06, "As83": 0.06}}, {"eV": 1.01, "spin": "down", "filling": 0.0, "share_on_the_near_atoms": 0.65, "largest_shares": {"As104": 0.42, "As99": 0.07}}], "included_correction_for_periodic_images_eV": 0.05}, {"charge": "−2", "net_spin_moment_mu_B": 0, "atoms": [{"atom": "S248", "bonds_angstrom": {"H249": 1.348, "Al135": 2.255, "Al200": 2.614}, "bond_angles_degrees": [61.9, 96.7, 100.1], "iao_charge": -0.19}, {"atom": "H249", "bonds_angstrom": {"S248": 1.348}, "iao_charge": 0.09}, {"atom": "As99", "bonds_angstrom": {"As104": 2.467, "Ga92": 2.574, "In91": 2.62}, "bond_angles_degrees": [99.1, 99.7, 119.0], "iao_charge": -0.17, "iao_charge_in_the_clean_stack": 0.06}, {"atom": "Al135", "bonds_angstrom": {"O153": 1.806, "O128": 1.856, "S248": 2.255, "As98": 2.321}, "bond_angles_degrees": [88.0, 88.4, 93.5, 111.0, 117.5, 144.1], "iao_charge": 0.81, "iao_charge_in_the_clean_stack": 0.97}, {"atom": "O214", "bonds_angstrom": {"Al179": 1.806, "Al113": 1.827, "Al184": 1.842}, "bond_angles_degrees": [98.8, 118.1, 133.2], "iao_charge": -0.9, "iao_charge_in_the_clean_stack": -0.86}], "new_bonds_angstrom": {"Al135–S248": 2.25, "Al200–S248": 2.61, "S248–H249": 1.35}, "broken_bonds_angstrom": {"Al135–O214": 2.96}, "largest_move_of_a_host_atom_angstrom": {"within 5 Å": 0.69, "beyond": 0.37}, "localised_orbitals": [{"eV": 0.17, "spin": "both", "filling": 1.0, "share_on_the_near_atoms": 0.61, "largest_shares": {"As104": 0.23, "As99": 0.2, "Ga96": 0.07, "Ga92": 0.07}}], "included_correction_for_periodic_images_eV": 0.21}], "hydrogen's_vibrations_in_r²SCAN": {"charge": "0", "stretches_with_only_that_bond's_atoms_moving_per_cm": [{"bond": "S248–H249", "length_angstrom": 1.36, "with_H": {"harmonic": 2414, "anharmonic_fundamental": 2222}, "with_D": {"harmonic": 1734, "anharmonic_fundamental": 1636}}]}, "higher_forms_with_the_passivant": {"charge 0": {"HSE06": [{"eV_higher": 0.08, "net_spin_moment_mu_B": 0, "new_bonds_angstrom": {"As97–As100": 2.5, "As99–S248": 2.26, "Al200–S248": 2.5, "S248–H249": 1.35}, "broken_bonds_angstrom": {"As100–As103": 3.71, "Al184–O214": 2.52}}], "r²SCAN": [{"eV_higher": 0.07, "net_spin_moment_mu_B": 0, "new_bonds_angstrom": {"As97–As100": 2.51, "As99–S248": 2.27, "Al200–S248": 2.49, "S248–H249": 1.36}, "broken_bonds_angstrom": {"As100–As103": 3.72, "Al184–O214": 2.51}}, {"eV_higher": 0.18, "net_spin_moment_mu_B": 0, "new_bonds_angstrom": {"As99–S248": 2.26, "Al200–S248": 2.61, "S248–H249": 1.35}}, {"eV_higher": 0.23, "net_spin_moment_mu_B": 0, "new_bonds_angstrom": {"As99–S248": 2.33, "Al135–S248": 2.48, "Al200–S248": 2.64, "S248–H249": 1.37}, "broken_bonds_angstrom": {"Al135–O214": 3.25}}]}}, "charges_tried_and_not_held_with_the_passivant": {"r²SCAN": {"+2": "the charge or a change of bonds went elsewhere in the stack", "+1": "the charge or a change of bonds went elsewhere in the stack"}}, "run_times": ["r²SCAN relaxation in our DFT code, 6 runs (246 to 247 atoms): 70 to 496 s each on 16 vCPUs (AMD EPYC).", "search of the defect's forms with the learned potential PET-MAD, 3 runs (246 to 248 atoms): 125 to 256 s each on 16 vCPUs (AMD EPYC).", "r²SCAN single point with a search for lower states in our DFT code (247 atoms): 108 s on 32 vCPUs (AMD EPYC).", "r²SCAN rough single points on the proposed forms in our DFT code, 4 runs (246 to 248 atoms): 52 to 270 s each on 16 vCPUs (AMD EPYC, Intel Xeon, Intel Xeon 6975P-C).", "r²SCAN single point with a search for lower states in our DFT code, 4 runs (246 to 248 atoms): 15 to 37 s each on one H100.", "r²SCAN single point with a search for lower states in our DFT code, 2 runs (246 atoms): 21 s each on one H200.", "HSE06 relaxation in our DFT code (247 atoms): 280 s on 32 vCPUs (AMD EPYC).", "HSE06 single point with a search for lower states in our DFT code, 4 runs (246 to 247 atoms): 54 to 70 s each on one H200.", "HSE06 relaxation in our DFT code, 3 runs (246 atoms): 25 to 45 s each on one H200.", "HISS single point with a search for lower states in our DFT code, 3 runs (246 to 247 atoms): 81 to 253 s each on one H200.", "HISS single point with a search for lower states in our DFT code, 4 runs (246 to 248 atoms): 70 to 79 s each on one H100.", "TASK single point with a search for lower states in our DFT code, 4 runs (246 to 247 atoms): 102 to 271 s each on 32 vCPUs (AMD EPYC).", "r²SCAN relaxation in our DFT code, 22 runs (247 to 248 atoms): 15 to 72 s each on one H100.", "relaxations with a learned potential, and not DFT, 6 runs (248 atoms): 7 to 22 s each on one shared H100.", "HSE06 relaxation in our DFT code, 4 runs (248 atoms): 24 to 52 s each on one H100.", "HSE06 single point with a search for lower states in our DFT code, 3 runs (248 atoms): 55 to 59 s each on one H100.", "TASK single point with a search for lower states in our DFT code, 3 runs (248 atoms): 16 to 19 s each on one H100.", "r²SCAN displacements of hydrogen in our DFT code (248 atoms): 417 s on 16 vCPUs (AMD EPYC)."]}